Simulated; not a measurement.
{"formula": "SrPdIn", "space_group": "C2/m", "property": "orbital make-up of the electronic states", "method": {"name": "r²SCAN, with Löwdin's projections of the states", "program": "our DFT code", "known_error": "In our tests on 61 crystals, our DFT code and VASP agreed within 0.05 eV on a centre and 1 point on a share nine times in ten, but another choice of orbitals often changes a share by 10 to 60% of itself, and typically moves a centre by 0.1 eV, or by 0.3 for an early metal's d and 0.7 for a metal's p."}, "notes": ["Our DFT code projects the states on free atoms' orbitals, made orthogonal by Löwdin's method, and our own script averages over energy, so counts and shares are approximate.", "A shell's centre is the mean energy of the middle 80% of its filled states, over all its element's atoms, and its marks are the means around their 10% and 90% points. Its count includes its share of the bonds, so a formally empty shell has one too.", "Energies are from the Fermi level, and states are counted down to −12 eV, or −17 for In 5s and In 5p. A shell may have gaps between its marks, so its centre is a mean and needn't be a level. Weight in a distant band can pull a mark far out, and the centre too.", "Densities of states are of both spins, and are converged to about 5%, except beside narrow peaks and in dips. Those at the Fermi level are averaged over about 0.1 eV, so beside a steep edge they take in its tail.", "The rest of the states lies in shells that aren't named, such as most elements' outer s, or in no orbital, as between the atoms. Most metals' empty p shells aren't projected on, so their neighbours' counts and shares take in part of that weight.", "The empty d shell of Sr is projected on for the shares, and not for the counts.", "The d shell of Sr is wide enough to take in part of the neighbours' states, so its weight at the Fermi level can be too high.", "These states are calculated without spin–orbit coupling, which would split In 5p."], "caution": "The crystal's structure or ground state is in some doubt; see the notes after the results.", "structure": {"cell": {"a": 12.423, "b": 4.572, "c": 5.705, "beta": 99.82}, "sites": [["Sr", "4i", 0.1222, 0, 0.3175], ["Pd", "4i", 0.2087, 0, 0.8649], ["In", "4i", 0.4079, 0, 0.1895]], "relaxed_in": "r²SCAN", "starting_structure": "a calculated one from the Alexandria database"}, "values": {"filled_shells": {"Pd 4d": {"electrons_per_atom": 9.5, "centre_eV": -2.9, "lower_mark_eV": -3.9, "upper_mark_eV": -1.9}, "In 5s": {"electrons_per_atom": 1.4, "centre_eV": -5.33, "lower_mark_eV": -6.8, "upper_mark_eV": -1.7}, "In 5p": {"electrons_per_atom": 2.5, "centre_eV": -1.79, "lower_mark_eV": -4.2, "upper_mark_eV": -0.2}}, "states_at_the_fermi_level_per_eV_per_atom": 0.47, "mean_states_per_eV_per_atom_in_ranges_from_the_fermi_level": {"−1.5 to 0 eV": 0.49, "−0.3 to 0 eV": 0.57, "0 to 0.3 eV": 0.37, "0 to 1.5 eV": 0.45}, "shares_at_the_fermi_level_percent": {"In 5p": 46, "Sr 4d": 25, "Pd 4d": 15, "In 5s": 5, "the rest": 10}, "states_at_the_fermi_level_per_eV_per_atom_of_its_element": {"Sr 4d": 0.35, "Pd 4d": 0.21, "In 5s": 0.064, "In 5p": 0.64}}, "ground_state": {"method": "r²SCAN", "program": "our DFT code", "energy_above_hull_meV_per_atom": 26, "magnetic_order": "none"}, "notes_on_the_results": {"notes": ["Within 1.5 eV of the Fermi level the density of states, per eV and atom and averaged over about 0.1 eV, is highest (0.63) at −1.30 eV. Within 1.5 eV of the Fermi level it is lowest (0.29) at −0.90 eV.", "The remaining notes are on the crystal's structure and ground state.", "The crystal lies 26 meV per atom above another structure of this formula, one from the Materials Project in space group Pnma."]}, "run_times": {"this_property": ["Our DFT code, r²SCAN single point with density of states, 2 runs (6 atoms, 448 k-points, 2,700-point k-mesh for the density of states): 62 to 69 s each on 16 vCPUs (Intel Xeon).", "Of these, the runs added for the analysis of the shells (methods run: r²SCAN) used 17 vCPU-minutes.", "Of these, the runs added for the analysis of the Fermi level (methods run: r²SCAN) used 18 vCPU-minutes.", "A calculation may also rest on runs that weren't added for it."]}}